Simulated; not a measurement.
{"formula": "Cu2MnTiS4", "space_group": "I-42m", "property": "electric field gradients and quadrupole couplings", "method": {"name": "r²SCAN", "program": "dft", "known_error": "In our tests on 74 crystals, none a known magnet or with a U, 83 quadrupole couplings lay typically 10% from the measured ones, but small ones can be far off, and in four salts with nearly degenerate d orbitals Fe's Mössbauer splittings were mostly 1.6 to 3 times too large."}, "notes": ["The gradients are for atoms at rest. Vzz is the tensor's principal value of largest size. A coupling is the size of eQVzz/h, for the isotope's tabulated quadrupole moment Q (Stone, IAEA, INDC(NDS)-0833, 2021).", "The gradients are those of the magnetic state, whose order, uneven filling of the orbitals or slight distortion can give a site a gradient or an asymmetry that the structure's symmetry forbids. Where it makes a site's atoms differ, the largest is given. An NQR line leaves out the hyperfine field of that order, which would split it.", "The remaining notes are on the crystal's structure and ground state.", "r²SCAN can choose the wrong magnetic order, or give one to a crystal that really has none."], "caution": "The crystal's structure or ground state is in some doubt; see the notes after the results.", "structure": {"cell": {"a": 5.406, "c": 10.54}, "sites": [["Cu", "4d", 0, 0.5, 0.25], ["Mn", "2a", 0, 0, 0], ["Ti", "2b", 0, 0, 0.5], ["S", "8i", 0.2414, 0.2414, 0.3708]], "relaxed_in": "r²SCAN", "starting_structure": "a calculated one from the Alexandria database"}, "values": {"sites": {"Cu": {"Vzz_1e21_V_per_m2": -1.0, "asymmetry": 0.02, "Vzz_axis": "along c", "isotope": "63Cu", "quadrupole_coupling_size_MHz": 5.33, "highest_NQR_line_MHz": 2.66}, "Mn": {"Vzz_1e21_V_per_m2": 1.68, "asymmetry": 0.01, "isotope": "55Mn", "quadrupole_coupling_size_MHz": 13.4, "highest_NQR_line_MHz": 4.02}, "Ti": {"Vzz_1e21_V_per_m2": -0.153, "asymmetry": 0.01, "isotope": "49Ti", "quadrupole_coupling_size_MHz": 0.915, "highest_NQR_line_MHz": 0.196}, "S": {"Vzz_1e21_V_per_m2": -1.45, "asymmetry": 0.62, "isotope": "33S", "quadrupole_coupling_size_MHz": 2.43, "highest_NQR_line_MHz": 1.29}}}, "ground_state": {"method": "r²SCAN", "program": "dft", "energy_above_hull_meV_per_atom": 36, "magnetic_order": "antiferromagnetic"}, "notes_on_the_results": {"notes": ["By Löwdin's projections, Cu's d orbitals hold 9.76 electrons, and dxy + dx²−y² − (dxz + dyz)/2 − dz² is −0.03, with z along the axis of Vzz. These counts move charge from anions to cations, so they compare only between sites with like neighbours, and to about 0.03 electron. A positive imbalance makes Vzz more positive, but uneven p orbitals, which aren't counted, often outweigh it.", "The remaining notes are on the crystal's structure and ground state.", "Without a U, the gap in r²SCAN of a compound with moments on an open d shell can be several times too narrow."]}, "run_times": {"this_property": ["r²SCAN single point with electric field gradients (16 atoms, 128 k-points, spin-polarised): 25 s on 16 vCPUs (AMD EPYC).", "r²SCAN single point (16 atoms, 128 k-points, spin-polarised): 29 s on 16 vCPUs (AMD EPYC).", "Together these used 14 vCPU-minutes."]}}